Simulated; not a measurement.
{"formula": "Ca3SbBO3", "space_group": "P6_3/mmc", "property": "doping limits", "method": {"name": "r²SCAN supercells of the charged native defects, at one k-point, corrected for their size, and set against HSE06's band edges", "program": "VASP 6.6.1, with our DFT code for the band edges and the permittivity, and pydefect 0.10.1 for the correction", "known_error": "Where two crystals' limits differed by 0.75 eV or more, the one with the lower value had reached the higher measured carrier density in 26 of 26 p-type pairs, mostly against three oxides, and 36 of 47 n-type ones, and in wide gaps the limits can be too hopeful by 0.7 eV or more."}, "notes": ["The limits are from vacancies of Ca, Sb, B and O; the vacancy of a whole BO₃ ion; interstitial Ca, Sb, B and O; the antisites O on Sb, O on Ca, O on B, Sb on Ca, Sb on B, Ca on O, Ca on Sb, B on O, Sb on O and B on Sb. Net charges are in brackets, with any spin. With its electrons paired, each is taken at its usual charges, or, if it has none, at growing charges of both signs, up to one that is too great for it, and beyond 4 only as far as its ions' full charges lead. Unpaired electrons are tried where one of those states has a level for them. A listed state needn't be the defect's stable one anywhere in the gap, and at a high charge may include carriers that the host traps beside it. No molecular ion was calculated as an interstitial. The supercell has 64 atoms, and its images lie 10.3 Å apart. There, at one mean-value k-point, away from Γ, VASP relaxed 156 defect structures with PBEsol, and then, with r²SCAN, each defect's best at each charge that it held. A relaxation stops, often at its first step in the second functional, once it is predicted to gain under 4 meV more in the first or 8 meV in the second, and that gain is counted. One that runs out of steps may have up to 50 meV left. The size correction (after Kumagai and Oba) uses a static permittivity of 10.0 to 13.8 by axis.", "A limit is the Fermi level at which the first of these native defects costs nothing, and says nothing of whether a dopant dissolves or is shallow.", "The remaining notes are on the crystal's structure and ground state.", "The gap in r²SCAN is typically 20 to 30% too narrow, by our tests.", "With spin–orbit coupling a gap in r²SCAN is usually too narrow, so it needn't be nearer the real one than the gap without."], "caution": "Some of these results are doubtful; see the notes after them.", "values": {"host_band_gap_eV": 2.89, "p_type_limit_above_valence_band_eV": -0.26, "n_type_limit_below_conduction_band_eV": 0.6, "growth_for_these_limits": "the best for each doping", "are_only_lower_bounds": true}, "structure": {"cell": {"a": 5.132, "c": 12.781}, "sites": [["Ca", "2b", 0, 0, 0.25], ["Ca", "4f", "1/3", "2/3", 0.6135], ["Sb", "2a", 0, 0, 0], ["B", "2c", "1/3", "2/3", 0.25], ["O", "6h", 0.4879, 0.9758, 0.25]], "relaxed_in": "r²SCAN", "starting_structure": "a calculated one, made by putting other elements into a structure from the Materials Project or the Crystallography Open Database and relaxing it with the learned potential PET-OMat"}, "ground_state": {"method": "r²SCAN", "program": "our DFT code", "energy_above_hull_meV_per_atom": 0, "magnetic_order": "none"}, "notes_on_the_results": {"notes": ["Aligned by the mean electrostatic potential, HSE06's valence-band top lies 0.21 eV below r²SCAN's, and its conduction-band bottom 0.16 eV above r²SCAN's, whose gap is 2.53 eV with the supercell's settings. These values leave out spin–orbit coupling, which narrows the ground state's gap by 0.16 eV. The chemical potentials are bounded by the crystal's competing phases, calculated in our DFT code with r²SCAN at 0 K, and by O₂ at 1000 K and 1 bar, with free energies from CODATA and the NIST-JANAF tables. Any lower form of its own formula is ignored.", "p-type limit: −0.26 eV, counted from the valence-band top into the gap, and so inside the band. Only with the Fermi level there would the BO₃ vacancy (3+) cost nothing. In a gap this wide, the error in that edge leaves it open whether p-type doping is hindered. This is in the growth that favours p-type doping most, with chemical potentials, counted from the elements at 0 K, of −2.34 eV for Ca, 0.00 eV for Sb, −1.50 eV for B and −4.10 eV for O, in equilibrium with elemental Sb, solid Ca₃(BO₃)₂ from the Materials Project and solid CaO from the Materials Project.", "In that growth, with the Fermi level at the valence-band top, the formation energies, in the order in which the donors would pin it, are 0.78 eV for the BO₃ vacancy (3+), 1.21 eV for interstitial Ca (2+), 1.34 eV for the O vacancy (2+), 2.03 eV for the Sb vacancy (3+), 2.72 eV for Ca on O (4+), 1.40 eV for the BO₃ vacancy (2+, spin 1/2), 2.27 eV for interstitial Sb (3+), 2.04 eV for interstitial Sb (2+, spin 1/2), 3.24 eV for Ca on O (3+, spin 1/2), 4.71 eV for Ca on Sb (4+, spin 1/2), 1.22 eV for Sb on Ca (+), 6.29 eV for Ca on Sb (5+), 3.85 eV for B on O (3+), 4.41 eV for interstitial B (3+), 4.61 eV for Ca on Sb (3+), 3.35 eV for Ca on O (2+), 1.76 eV for the O vacancy (+, spin 1/2), 3.93 eV for B on O (2+, spin 1/2), 4.39 eV for interstitial B (2+, spin 1/2), 2.34 eV for interstitial Sb (+), 2.41 eV for O on Sb (+), 2.56 eV for the Sb vacancy (+), 2.99 eV for interstitial Ca (+, spin 1/2), 6.14 eV for Ca on Sb (2+, spin 1/2), 4.86 eV for B on O (+), 4.95 eV for Ca on O (+, spin 1/2) and 8.05 eV for Ca on Sb (+, spin 1). Where a defect costs more at a greater charge, by these energies it never takes that charge with the Fermi level in the gap. Around the BO₃ vacancy (3+), its 9 nearest Ca (at first 2.96 to 3.44 Å away) move about 0.25 Å outwards, counted from where the ion's middle was.", "n-type limit: 0.60 eV, counted from the conduction-band bottom into the gap. With the Fermi level there, the Ca vacancy (2−) costs nothing. This is in the growth that favours n-type doping most, with chemical potentials, counted from the elements at 0 K, of −1.41 eV for Ca, −1.18 eV for Sb, −0.32 eV for B and −5.03 eV for O, in equilibrium with solid CaB₆ from the Materials Project, solid Ca₄Sb₂O from the Materials Project and solid CaO from the Materials Project.", "In that growth, with the Fermi level at the conduction-band bottom, the formation energies, in the order in which the acceptors would pin it, are −1.20 eV for the Ca vacancy (2−), −0.04 eV for interstitial O (2−), 0.28 eV for Sb on Ca (3−), 0.78 eV for Sb on Ca (4−, spin 1/2), 1.12 eV for Sb on Ca (5−), 0.71 eV for O on Ca (3−, spin 1/2), 1.47 eV for O on Ca (4−), 0.94 eV for Sb on Ca (2−, spin 1/2), 1.24 eV for O on Ca (2−), 2.29 eV for the B vacancy (3−), 1.05 eV for the Ca vacancy (−, spin 1/2), 3.27 eV for interstitial Sb (3−), 3.48 eV for B on O (3−), 2.86 eV for B on Sb (2−), 3.26 eV for B on O (2−, spin 1/2), 3.27 eV for interstitial Sb (2−, spin 1/2), 5.24 eV for the Sb vacancy (3−), 1.89 eV for interstitial O (−, spin 1/2), 1.92 eV for Sb on Ca (−), 4.21 eV for the B vacancy (2−, spin 1/2), 7.02 eV for O on B (3−), 2.41 eV for interstitial Sb (−), 7.70 eV for Ca on Sb (3−, spin 1), 5.65 eV for Ca on O (2−), 3.27 eV for B on O (−), 3.49 eV for the Sb vacancy (−, spin 1), 3.52 eV for B on Sb (−, spin 1/2), 7.27 eV for Ca on Sb (2−, spin 1/2), 4.30 eV for Sb on O (−), 9.21 eV for O on B (2−, spin 1/2), 5.32 eV for Ca on O (−, spin 1/2), 7.23 eV for Ca on Sb (−, spin 1) and 12.54 eV for O on B (−). Where a defect costs more at a greater charge, by these energies it never takes that charge with the Fermi level in the gap. For a lower form of O on Ca (4−) and O on B (5−) there is only a rough estimate from PBEsol, by which each would pin the Fermi level later. Around the Ca vacancy (2−), its 3 nearest O (at first 2.36 Å away) move about 0.25 Å outwards.", "HSE06 often falls short in a gap this wide. DD-RSH-CAM, a hybrid whose exact exchange follows the crystal's screening in r²SCAN, puts the band edges 3.4 eV apart, by our DFT code and without spin–orbit coupling. In oxides that is often 0.5 eV or more too wide. With its edges in place of HSE06's, the same defects would give a p-type limit of 0.01 eV and an n-type limit of 0.87 eV. In our tests on four oxides and nitrides, published n-type limits lay within about 0.2 eV of DD-RSH-CAM's, and three p-type ones between the two hybrids'.", "O on Ca (2+), O on Ca (+), O on B (+), Sb on Ca (3+), Sb on Ca (2+), Sb on B (2+), Sb on B (+), B on O (5+) and B on O (4+) are left out, since each doesn't hold that charge here, and takes electrons from the valence band or from distant atoms. The Sb vacancy (2−), Ca on O (4−) and Ca on O (3−) are left out, since each doesn't hold that charge here, and gives electrons to the conduction band or to distant atoms. The Sb vacancy (2+) is left out, since it gave no energy, so a limit may in truth lie deeper in the gap. Whether a defect holds a charge was tested only in PBEsol or r²SCAN, so a state that is left out might be held with the Fermi level between r²SCAN's band edge and HSE06's. The p-type limit lies beyond r²SCAN's own band edge, so such a state could pin the Fermi level sooner. One of the runs for each of interstitial Sb (3+), the Sb vacancy (3−) and the Sb vacancy (2−) gave no usable energy, so a cheaper form may have been missed. A hole or an electron in a wide orbital that is made of a band's own states is taken to move with that band's edge from r²SCAN to HSE06. The formation energies above include that change, which is 0.41 eV for Ca on Sb (5+), 0.63 eV for the Sb vacancy (3−), 0.31 eV for Ca on O (2−) and 0.16 eV for Ca on O (−, spin 1/2).", "A self-trapped hole in the perfect crystal, which isn't counted here, costs nothing with the Fermi level perhaps 0.22 eV above the valence-band top, so by this method it pins the Fermi level there first."]}, "run_times": {"this_property": ["Our DFT code, r²SCAN single point (16 atoms, 50 k-points): 10 s on 4 vCPUs (Intel Xeon).", "Our DFT code, HSE06 single point with band energies (16 atoms, 50 k-points, bands at 1 k-point): 49 s on 16 vCPUs (Intel Xeon).", "Our DFT code, r²SCAN single point with band energies (16 atoms, 108 k-points, bands at 4 k-points): 16 s on 4 vCPUs (Intel Xeon).", "Our DFT code, r²SCAN DFPT Γ-point phonons, permittivity and Born charges with their ground state (16 atoms, 81 k-points, further k-points of its own for the field's response): 46 s on 16 vCPUs (AMD EPYC).", "pydefect, finite-size charge corrections, 217 runs: 2 to 4 s each on 4 vCPUs, summing to 8.4 min.", "Our DFT code, r²SCAN DFPT permittivity and Born charges with their ground state (16 atoms, 81 k-points, further k-points of its own for the field's response): 25 s on 16 vCPUs (AMD EPYC).", "Our DFT code, RPA@r²SCAN dielectric matrix at one q-point with its ground state (16 atoms, 4 k-points, 1,216 empty bands, 150 eV screening cutoff): 32 s on 16 vCPUs (Intel Xeon).", "Our DFT code, DD-RSH-CAM single point (16 atoms, 50 k-points): 65 s on 16 vCPUs (Intel Xeon).", "Our DFT code, DD-RSH-CAM's screened stand-in single point with band energies (16 atoms, 50 k-points, bands at 1 k-point): 71 s on 16 vCPUs (Intel Xeon).", "Its runs, timed or not, include those on the perfect crystal, and any on an element, but not those behind its hull of competing phases."]}}